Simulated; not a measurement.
{"formula": "SnSe", "space_group": "Cmcm", "property": "point defect", "of": {"defect": "F on Se's site"}, "method": {"name": "HSE06 supercell at one k-point, with the atoms held where r²SCAN+rVV10 left them after a search in PBEsol, and corrected for its size", "program": "VASP 6.6.1, with our DFT code for the band gap and the permittivities, and pydefect 0.10.1 for the correction", "known_error": "Twenty donors' levels were 0.13 eV from measured ones on average, but the eight deeper than 0.1 eV were 0.3 off and the worst 1.2."}, "notes": ["Only the nearest neighbours are listed, so longer bonds may be left out.", "A shallow level's depth isn't the hybrid's own, since the model takes its mass and permittivity from the study in r²SCAN.", "The remaining notes are on the crystal's structure and ground state.", "A real form can lie above another if it is made at high pressure or temperature. DFT can also misrank two forms, as r²SCAN puts rutile above anatase, and hcp Co above bcc."], "caution": "Some of these results are doubtful; see the notes after them.", "structure": {"cell": {"a": 4.249, "b": 11.787, "c": 4.224}, "sites": [["Sn", "4c", 0, 0.1252, 0.25], ["Se", "4c", 0, 0.3547, 0.25]], "relaxed_in": "r²SCAN+rVV10", "starting_structure": "a measured one from the Crystallography Open Database"}, "values": {"host_band_gap_eV": 0.48, "stable_charges": [1, 0], "transition_levels": [{"charges": "+1/0", "above_valence_band_eV": 0.48, "below_conduction_band_eV": 0.0, "kind": "shallow donor"}]}, "ground_state": {"method": "r²SCAN+rVV10", "program": "our DFT code", "energy_above_hull_meV_per_atom": 20, "magnetic_order": "none"}, "notes_on_the_results": {"notes": ["By its imaginary polar vibration the perfect crystal would distort at 0 K, and these numbers are for the undistorted form.", "Charges from +1 to −1 were calculated, in a supercell of 48 atoms whose images lie 11.8 Å apart. There, at one mean-value k-point, away from Γ, VASP relaxed twelve defect structures with PBEsol, and then, with r²SCAN+rVV10, the best at each charge that the defect held. A relaxation stops, often at its first step in the second functional, once it is predicted to gain under 4 meV more in the first or 8 meV in the second, and that gain is counted. One that runs out of steps may have up to 50 meV left. The size correction (after Kumagai and Oba) uses a static permittivity taken as 21 to over 200 by axis. In our DFT code's perturbation theory with r²SCAN a polar vibration is imaginary, at 68i cm⁻¹, so the crystal has no static permittivity of its own, and that vibration is taken as real and very soft.", "VASP then ran HSE06 on three of the defect's structures and on the perfect cell, with the atoms held. Those are the states that were stable in r²SCAN or might become so, and the hybrid hasn't tested any other charge. The valence-band top is the perfect cell's highest level, moved by r²SCAN's step from its k-point to the true top, and the gap of 0.5 eV is HSE06's by our DFT code. These values leave out spin–orbit coupling, which narrows the ground state's gap by 0.03 eV.", "As the Fermi level rises through the gap, the defect's charge goes from +1 to 0. (+1/0) is shallow: no deeper state of its electron was found, and a hydrogen-like model with a calculated band mass of 0.2 free-electron masses binds it by under 0.01 eV. No negative state was found to be stable in the gap (though the crossing (+1/−1) lies only 0.36 eV inside the conduction band).", "Counting from the valence-band top, the study from r²SCAN+rVV10's energies, in the same gap, has (+1/0) shallow, under 0.01 eV from the conduction-band bottom by a hydrogen-like model.", "At a charge of +1, it has 3 Sn at 2.21 to 3.13 Å, where Se had 5 Sn at 2.70 to 3.01 Å (of which 2 Sn are now 3.67 to 3.99 Å away), and lies 0.7 Å off the site.", "In HSE06 some of the charge is in a band at a charge of 0, so that state is left out.", "These further numbers aren't settled. A state at a charge of 0 isn't counted, since some of the charge is in a band. If it is counted, then by HSE06's own states, at +1, 0 and −1, (+1/0) lies 0.62 eV inside the conduction band. The energy of so spread an electron depends on the cell. At its one k-point, the perfect crystal's lowest empty level lies 0.77 eV above the conduction-band bottom, and the electron gains up to 0.10 eV by exchange with itself.", "The remaining notes are on the crystal's structure and ground state.", "The crystal lies 20 meV per atom above another structure of this formula, one from the Materials Project in space group Pnma.", "In r²SCAN+rVV10, a gap as narrow as this crystal's is often half the real one, or less."]}, "run_times": {"this_property": ["Our DFT code, r²SCAN single point, 2 runs (4 atoms): 4 s (120 k-points) and 7 s (420 k-points) on 4 vCPUs (AMD EPYC).", "Our DFT code, r²SCAN single point with band energies, 4 runs (4 atoms): from 5 s (192 k-points, bands at 4 k-points) to 7 s (216 k-points, bands at 24 k-points) on 4 vCPUs, summing to 26 s.", "Our DFT code, HSE06 single point with band energies (4 atoms, 189 k-points, bands at 10 k-points): 85 s on 16 vCPUs (Intel Xeon).", "Our DFT code, r²SCAN DFPT Γ-point phonons, permittivity and Born charges with their ground state (4 atoms, 420 k-points, 990-point k-mesh for the density and further k-points of its own for the field's response): 53 s on 16 vCPUs (AMD EPYC).", "pydefect, finite-size charge corrections, 13 runs: 2 to 4 s each on 4 vCPUs, summing to 35 s.", "Its runs, timed or not, include those on the perfect crystal, and the semilocal search for the defect's structures."]}}